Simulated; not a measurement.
{"formula": "Ba2NiPt4Ge3", "space_group": "P-4m2", "property": "plasma frequency and Fermi velocity", "method": {"name": "r²SCAN", "program": "The DFT code and BoltzTraP2 26.3.1", "known_error": "In our tests on 28 metals, its plasma frequencies missed the measured ones by 13% in the median and were mostly too high, most of all in the magnets Fe and FeSn, at 1.7 and 2.6 times the measured."}, "notes": ["BoltzTraP2 interpolated the bands from 4425 irreducible k-points. The sums over the Fermi surface are at 300 K, without spin–orbit coupling, averaged over magnetic domains. The plasma frequency is Drude's, unscreened. All electrons are taken to have one mean free path λ, which isn't calculated. Correlations that make electrons heavier are left out.", "These are the figures of the magnetic order that is given, and can change much with that order.", "The remaining notes are on the crystal's structure and ground state.", "r²SCAN can give a metal moments that are too large, or that the real one lacks, and can choose the wrong order."], "caution": "The crystal's structure or ground state is in some doubt; see the notes after the results.", "structure": {"cell": {"a": 4.462, "c": 10.269}, "sites": [["Ba", "2g", 0, 0.5, 0.2429], ["Ni", "1a", 0, 0, 0], ["Pt", "1c", 0.5, 0.5, 0.5], ["Pt", "1d", 0, 0, 0.5], ["Pt", "2g", 0, 0.5, 0.8787], ["Ge", "1b", 0.5, 0.5, 0], ["Ge", "2g", 0, 0.5, 0.6221]], "relaxed_in": "r²SCAN", "starting_structure": "a calculated one from the Alexandria database"}, "values": {"plasma_frequency_eV": 3.31, "rms_fermi_velocity_1e5_m_per_s": 4.09, "resistivity_times_mean_free_path_1e-16_ohm_m2": 19.6, "lowest_plasma_frequency_eV": 1.55, "highest_plasma_frequency_eV": 3.91, "resistivity_times_mean_free_path_along_best_axis_1e-16_ohm_m2": 14.4, "resistivity_times_mean_free_path_along_worst_axis_1e-16_ohm_m2": 69.8}, "ground_state": {"method": "r²SCAN", "program": "dft", "energy_above_hull_meV_per_atom": 102, "magnetic_order": "antiferromagnetic"}, "notes_on_the_results": {"notes": ["The plasma frequency is 3.91 eV in the ab plane and 1.55 along c, with a root mean square of 3.31. On their own k-mesh, these sums have 0.51 states per eV and atom at the Fermi level.", "The resistivity times λ is 14.4 × 10⁻¹⁶ Ω m² in the ab plane and 69.8 along c, with a harmonic mean of 19.6.", "The remaining notes are on the crystal's structure and ground state.", "In its magnetic order, a distortion shifts atoms by up to 0.03 Å, which is averaged out in the structure that is given."]}, "run_times": {"this_property": ["r²SCAN single point with band energies, 28 runs (20 atoms, 256 k-points, spin-polarised): from 1.7 min (bands at 45 k-points) to 17 min (bands at 320 k-points) on 16 vCPUs, summing to 2.2 h.", "BoltzTraP2, band interpolation and Boltzmann transport, 5 runs (20 atoms, 26 bands): from 5 s (45 irreducible k-points) to 24 s (1,571 irreducible k-points) on 4 vCPUs (AMD EPYC), summing to 49 s.", "BoltzTraP2, band interpolation and Boltzmann transport (20 atoms, 26 bands, 4,425 irreducible k-points): 98 s on 32 vCPUs (AMD EPYC).", "Together these used 36 vCPU-hours."]}}